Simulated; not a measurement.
{"material": "amorphous Sc₀.₉Lu₀.₁O₁.₅ on monolayer WS₂", "family": "amorphous insulators on monolayer channels", "design": {"channel": "WS2", "host": "Sc", "guest": "Lu", "share": 0.1, "nitrogen": 0}, "what": "band alignment of amorphous Sc₀.₉Lu₀.₁O₁.₅ and monolayer WS₂, as the mean of 13 stacks", "method": "A stack is periodic, with one perfect trigonal prismatic sheet of 12 formula units between the two faces of a film of the insulator. The film was melted and quenched alone by the learned potential PET-MAD, with every mass set to 25 u, and four hydrogens on each face, which extra anions balance (two H₂O in an oxide). Restraints kept it within 21 Å, the anions apart, and each hydrogen on an anion near its face. That potential, with D3's dispersion, laid the sheet on the film and set the stack's height. Then r²SCAN+rVV10 relaxed its atoms for up to about eight steps at Γ, and r²SCAN at one other k-point lined up the sheet and the film's middle by the potentials at their atoms. The insulator's edges are medians over 6 cells of the glass alone, which PET-MAD quenched and r²SCAN relaxed. They are from PBE0 with 1/ε∞ of exact exchange, in one snapshot of PET-MAD's zero-point and 300 K vibrations. The sheet is cut from the 2H crystal, as r²SCAN+rVV10 relaxes that. Its edges are the free sheet's in HSE06, each moved as spin–orbit coupling moves r²SCAN's. The code is our DFT code, but for the crystal, the spin–orbit shifts and the glass's ε∞, which are VASP's. VASP is version 6.6.1, in our patched build r9 for the channel, and our patched build r10 for the permittivity. Stacks and cells of the glass are tested by their structures, with limits of our own, and those that fail are left out of the means. A stack fails if its film flew apart in the melt, if its film is polarised, if it holds a molecule of N₂, or if it partly crystallised. A cell of the glass fails for either of the last two reasons, and also counts as partly crystallised if neighbouring cations' bond-order vectors q₆ overlap by over 0.5 on average. One with a bond between two anions is also run in r²SCAN on 2×2×2 k-points, and fails unless it has a gap of at least 0.5 eV there. Any that fail several tests are counted under only one. The method's own check against measurements was made without these tests. A film counts as polarised if its ions' formal charges, such as −2 for O, add up to a dipole of over 15 e Å, or if its potential varies by over 1 eV with depth. That potential is r²SCAN's at the atoms, less the bulk glass's, averaged over each of six layers 3 Å deep, and without the part that the two surfaces share in the median of this design's films. PET-MAD gives forces in two ways, as the gradient of its energy and by a quicker direct prediction, which needn't agree with it. The glass alone was quenched with the gradient. The stacks, and the glasses in the method's own check against measurements, were quenched with the direct forces. The optical permittivity is from r²SCAN in VASP.", "check_against_measurements": {"summary": "This method failed its check, against 20 barriers for holes by photoemission on MoS₂ and WS₂ of one or more layers. A change of insulator was 1.31 eV off (root mean square), where 0.5 was allowed and predicting no change gives 1.28. The values were 1.0 eV off, and the worst, one each of TiO₂ and ZnO, 2.5 eV. Three changes of channel on silica were 0.95 eV off, against 0.57. Six conduction edges by internal photoemission were from 0.4 eV too low to 1.4 eV too high. These figures are from before hydrogen was tethered to the anions in the melt. The channel's gap, which the barrier for electrons subtracts, is unchecked, as are the density, the permittivity and the bonds.", "properties": {}}, "caveats": ["A stack has a gap if r²SCAN gives it over 0.3 eV at its one k-point. The others are averaged in, and the mean is unsound if they are the majority.", "By our own rule, a cell is partly crystallised if its cations' strongest Bragg peak is over half a perfect crystal's. Glassy ones have 0.15 to 0.4 of it, and some lie between.", "The hybrid's gaps of these glasses can miss those of real films by about 2 eV either way. Silica's is 9.9 eV against a measured 8.9 (Afanas'ev and Stesmans, 2000).", "The quick quench leaves defects in some films, such as molecules of water, or silicon with under four anions."], "caution": "Some of these results are doubtful; see the notes after them.", "percent_of_stacks_with_a_gap": 100.0, "channel_gap_ev": 2.09, "values": {"electron_barrier_ev": 2.491, "hole_barrier_ev": 1.273, "insulator_gap_ev": 5.854, "density_g_cm3": 4.33, "optical_permittivity": 4.154}, "standard_errors_of_sampling": {"electron_barrier_ev": 0.112, "hole_barrier_ev": 0.111, "insulator_gap_ev": 0.071, "density_g_cm3": 0.029, "optical_permittivity": 0.021}, "standard_deviation_between_stacks_ev": 0.369, "with_the_glass_edges_from": {"r2scan": {"electron_barrier_ev": 1.787, "hole_barrier_ev": 0.403}, "hse06": {"electron_barrier_ev": 2.316, "hole_barrier_ev": 1.11}, "dielectric_dependent_pbe0_at_rest": {"electron_barrier_ev": 2.643, "hole_barrier_ev": 1.453}}, "tests_of_the_structures": {"stacks": {"calculated": 16, "passed": 13, "flown_apart": 1, "partly_crystallised": 2}, "cells_of_the_glass": {"calculated": 6, "passed": 6}}, "estimate_for_four_sheets": {"how": "No such stack was calculated. Four free sheets' edges are placed by the potentials at their outermost sheet's atoms, in the monolayer's line-up. They are from a 6×6 k-mesh, which can widen the gap by about 0.1 eV.", "electron_barrier_ev": 2.526, "hole_barrier_ev": 1.654, "channel_gap_ev": 1.674}, "definitions": "The barrier for holes is the channel's valence edge less the insulator's, and that for electrons is the insulator's conduction edge less the channel's. By our own rule, the glass's valence edge passes over one filled level for every 20 anions, which in oxides usually puts it 0.2 to 0.7 eV under the highest, and with nitrogen can put it further. Its conduction edge passes over up to as many empty levels that are spread over fewer than ten atoms.", "notes_on_the_results": {"caveats": ["The barriers rest on the dipoles of the film's faces, which the potential and the assumed amount of hydrogen set, and the standard errors leave that out. The potential feels no long-range field, and nothing keeps a film unpolarised. So a stack's barriers are for the film's middle, between faces whose own can differ by up to 1 eV in the stacks that count. An insulator that is grown on a sheet may meet it quite differently, and its screening of the sheet's gap isn't included."]}, "run_times": ["r²SCAN and HSE06 on the channel in our DFT code, 2 runs (3 to 12 atoms): 22 to 28 s each on 16 vCPUs (AMD EPYC, Intel Xeon).", "melt and quench of the film with PET-MAD, 16 runs (132 atoms): 1,989 to 4,510 s each on 4 vCPUs (AMD EPYC).", "relaxation of the sheet on the film with PET-MAD and D3, 16 runs (168 atoms): 335 to 875 s each on 4 vCPUs (AMD EPYC, Intel Xeon).", "r²SCAN+rVV10 relaxation of the stack in our DFT code, 16 runs (168 atoms): 76 to 1,269 s each on 16 vCPUs (AMD EPYC, Intel Xeon).", "melt, quench and vibrations of the glass with PET-MAD, on its energy's gradient, 6 runs (105 atoms): 2,833 to 3,141 s each on 4 vCPUs (AMD EPYC).", "r²SCAN relaxation of the glass in our DFT code, 6 runs (105 atoms): 116 to 1,113 s each on 16 vCPUs (AMD EPYC, Intel Xeon).", "levels of the glass in our DFT code, once with HSE06 and twice with dielectric-dependent PBE0, 6 runs (105 atoms): 228 to 482 s each on 16 vCPUs (AMD EPYC, Intel Xeon)."]}